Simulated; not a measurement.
{"formula": "LiZr(CO3)(PO4)", "space_group": "P2_1", "property": "effective masses", "method": {"name": "r²SCAN without spin–orbit coupling or phonons, as the bare bands' conductivity masses, averaged over each edge's carriers at 300 K", "program": "The DFT code and BoltzTraP2 26.3.1"}, "notes": ["A carrier's mass is the harmonic mean over directions.", "The distance to the next band is the least at one k-point, among the states within 0.1 eV of the edge.", "A density-of-states mass gives the effective density of states at 300 K, and can lie under the conductivity mass where a band isn't parabolic.", "Values are capped at 50 mₑ. A heavier mass is only rough, and the interpolation's noise can make it far too light.", "Coordinates of k are in the reciprocal axes of the conventional cell.", "The remaining notes are on the crystal's structure and ground state.", "The gap in r²SCAN is typically 20 to 30% too narrow, by our tests."], "caution": "Some of these results are doubtful; see the notes after them.", "structure": {"cell": {"a": 5.96, "b": 6.486, "c": 8.581, "beta": 93.92}, "sites": [["Li", "2a", 0.2337, 0, 0.1426], ["Zr", "2a", 0.2973, 0.5543, 0.6652], ["C", "2a", 0.2541, 0.6351, 0.9558], ["P", "2a", 0.2366, 0.0538, 0.5254], ["O", "2a", 0.017, 0.553, 0.5125], ["O", "2a", 0.0846, 0.5848, 0.8528], ["O", "2a", 0.2292, 0.7166, 0.0817], ["O", "2a", 0.3081, 0.2442, 0.622], ["O", "2a", 0.311, 0.8633, 0.6199], ["O", "2a", 0.3544, 0.0534, 0.3706], ["O", "2a", 0.4479, 0.5929, 0.8978]], "relaxed_in": "r²SCAN", "starting_structure": "a calculated one from the Alexandria database"}, "values": {"electron_mass_mₑ": 5.3, "electron_masses_by_direction_mₑ": {"along b": 2.5, "along a": 6.2, "normal to the ab plane": "over 50"}, "electron_density_of_states_mass_mₑ": 11, "effective_density_of_conduction_states_at_300_K_per_cm3": 9.6e+20, "conduction_bottom_at": "near k = (0.5, 0.33, 0)", "distance_to_the_next_conduction_band_eV": 0.0, "hole_mass_mₑ": 20, "hole_masses_by_direction_mₑ": {"along b": 12, "along a": 15, "normal to the ab plane": "over 50"}, "hole_density_of_states_mass_mₑ": 13, "effective_density_of_valence_states_at_300_K_per_cm3": 1.2e+21, "valence_top_at": "zone-boundary point k = (0, 0, 0.5)", "distance_to_the_next_valence_band_eV": 0.0}, "ground_state": {"method": "r²SCAN", "program": "dft", "energy_above_hull_meV_per_atom": 57, "magnetic_order": "none"}, "notes_on_the_results": {"notes": ["Electrons, whose edge lies at a point near k = (0.5, 0.33, 0): 2.53 mₑ along b, 6.24 along a and 91 normal to the ab plane, with a harmonic mean of 5.29. Their density-of-states mass, with all bands and valleys, is 11.4 mₑ. At the edge's own wavevector, the next band lies 0.12 eV higher. Among the states within 0.1 eV of the edge, that vertical distance falls to zero.", "Holes, whose edge lies at the zone-boundary point k = (0, 0, 0.5): 12.0 mₑ along b, 15.2 along a and 460 normal to the ab plane, with a harmonic mean of 19.8. Their density-of-states mass, with all bands and valleys, is 13.4 mₑ. At the edge's own wavevector, the next band lies 0.17 eV lower. Among the states within 0.1 eV of the edge, that vertical distance falls to zero."], "on_the_method": {"known_error": "We have no test on bands as narrow as its electrons' and holes', whose masses depend strongly on the functional, and whose real carriers often hop as small polarons."}}, "run_times": {"this_property": ["r²SCAN single point with band energies, 6 runs (22 atoms, 36 k-points): from 15 s (bands at 54 k-points) to 42 s (bands at 320 k-points) on 16 vCPUs (Intel Xeon), summing to 2.9 min.", "r²SCAN single point with band energies (22 atoms, 36 k-points, bands at 1 k-point): 26 s on 4 vCPUs (Intel Xeon).", "BoltzTraP2, band interpolation and Boltzmann transport (22 atoms, 9 bands, 592 irreducible k-points): 17 s on 4 vCPUs (Intel Xeon).", "Together these used 50 vCPU-minutes."]}}